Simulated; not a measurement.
{"formula": "CdPtGeO5", "space_group": "C2/c", "property": "point defect", "of": {"defect": "Cd on Pt's site"}, "method": {"name": "DD-RSH-CAM supercell at one k-point, with the atoms held where r²SCAN left them after a search in PBEsol, and corrected for its size", "program": "VASP 6.6.1, with our DFT code for the band gap and the permittivities, and pydefect 0.10.1 for the correction"}, "notes": ["Charges from 0 to −2 were calculated, in a supercell of 80 atoms whose images lie 10.1 Å apart. There, at one mean-value k-point, away from Γ, VASP relaxed eight defect structures with PBEsol, and then, with r²SCAN, the best at each charge that the defect held. A relaxation stops, often at its first step in the second functional, once it is predicted to gain under 4 meV more in the first or 8 meV in the second, and that gain is counted. One that runs out of steps may have up to 50 meV left. The size correction (after Kumagai and Oba) uses a static permittivity of 9.5 to 16.1 by axis.", "Only the nearest neighbours are listed, so longer bonds may be left out.", "The remaining notes are on the crystal's structure and ground state.", "The gap of an oxide of Zn, Cd, In or tetravalent Sn in r²SCAN is often half the real one."], "caution": "Some of these results are doubtful; see the notes after them.", "structure": {"cell": {"a": 6.69, "b": 8.858, "c": 7.206, "beta": 114.86}, "sites": [["Cd", "4e", 0, 0.3355, 0.25], ["Pt", "4a", 0, 0, 0], ["Ge", "4e", 0, 0.6848, 0.25], ["O", "4e", 0, 0.0933, 0.25], ["O", "8f", 0.1149, 0.2054, 0.6159], ["O", "8f", 0.1835, 0.4458, 0.9252]], "relaxed_in": "r²SCAN", "starting_structure": "a calculated one from the Alexandria database"}, "values": {"host_band_gap_eV": 3.41, "stable_charges": [0, -1, -2], "further_charges_may_be_stable": true, "transition_levels": [{"charges": "0/-1", "above_valence_band_eV": null, "below_conduction_band_eV": null}, {"charges": "-1/-2", "above_valence_band_eV": 1.48, "below_conduction_band_eV": 1.93}]}, "ground_state": {"method": "r²SCAN", "program": "our DFT code", "energy_above_hull_meV_per_atom": 38, "magnetic_order": "none"}, "notes_on_the_results": {"notes": ["VASP then ran DD-RSH-CAM on two of the defect's structures and on the perfect cell, with the atoms held. Those are the states that were stable in r²SCAN or might become so, and the hybrid hasn't tested any other charge. The valence-band top is the perfect cell's highest level, moved by r²SCAN's step from its k-point to the true top, and the gap of 3.4 eV is DD-RSH-CAM's by our DFT code. These values leave out spin–orbit coupling, which widens the ground state's gap by 0.07 eV. DD-RSH-CAM's share of exact exchange falls from 100% at short range to 18% at long range, which is the inverse of the crystal's electronic permittivity, and is half way between at 0.3 Å. Where a band edge is made of d levels whose shell isn't full, DD-RSH-CAM's gap can be far too wide: by 1 to 3 eV in the monoxides from MnO to NiO (Liu et al., 2020, J. Phys.: Condens. Matter 32, 015502). In our tests it is 0.7 eV too wide in TiO₂, whose shell is empty, and in LiCoO₂, whose cobalt has no moment, it is 6.5 eV where HSE06 gives 4.2.", "As the Fermi level rises through the gap, the defect's charge goes from 0 to −1, then −2. (0/−1) isn't settled: at a charge of 0, a further hole may well be held like the one before it, but this method can't show by how much. (−1/−2) lies 1.48 eV above the valence-band top and 1.93 eV below the conduction-band bottom. It isn't known whether the defect can turn positive.", "Counting from the valence-band top, the study from r²SCAN's energies, in HSE06's gap of 2.4 eV, has (0/−1) not settled; (−1/−2) at 0.74 eV. That puts (−1/−2) 1.63 eV below HSE06's conduction-band bottom. That study's energy at a charge of −1 isn't plain r²SCAN's, whose self-interaction tends to spread a carrier. The trapped hole's energy is taken from its orbital, as calculated in the same structure without that carrier.", "At a charge of −2, it has 6 O at 2.13 to 2.32 Å, where Pt had 6 O at 1.98 to 2.01 Å. At a charge of −1, with one unpaired electron and 71% of the atoms' spin on one O, it has 6 O at 2.11 to 2.32 Å, where Pt had 6 O at 1.98 to 2.01 Å.", "At a charge of −1, DD-RSH-CAM leaves a force of 1.0 eV/Å, net of any in the perfect cell, on an atom, so that state might gain up to some tenths of an eV by relaxing. With self-interaction taken out, the study in r²SCAN traps a hole 0.74 eV from the valence-band top, at a charge of −1. Methods can differ by half an eV or more on such a carrier, even on one structure."], "on_the_method": {"known_error": "This sort of defect wasn't checked systematically, but donors' levels deeper than 0.1 eV were 0.4 eV from measured ones on average, and anion vacancies' 0.2 eV."}}, "run_times": {"this_property": ["Our DFT code, r²SCAN DFPT permittivity and Born charges with their ground state (16 atoms, 144 k-points, further k-points of its own for the field's response): 49 s on 16 vCPUs (AMD EPYC).", "Our DFT code, RPA@r²SCAN dielectric matrix at one q-point with its ground state (16 atoms, 3 k-points, 808 empty bands, 150 eV screening cutoff): 12 s on 16 vCPUs (AMD EPYC).", "Our DFT code, DD-RSH-CAM single point (16 atoms, 84 k-points): 97 s on 16 vCPUs (AMD EPYC).", "Our DFT code, DD-RSH-CAM's screened stand-in single point with band energies (16 atoms, 84 k-points, bands at 4 k-points): 1.7 min on 16 vCPUs (AMD EPYC).", "Our DFT code, r²SCAN single point (16 atoms, 48 k-points): 11 s on 4 vCPUs (Intel Xeon).", "Our DFT code, HSE06 single point with band energies (16 atoms, 84 k-points, bands at 4 k-points): 83 s on 16 vCPUs (AMD EPYC).", "Our DFT code, r²SCAN single point with band energies (16 atoms, 120 k-points, bands at 4 k-points): 18 s on 4 vCPUs (Intel Xeon).", "Our DFT code, r²SCAN DFPT Γ-point phonons, permittivity and Born charges with their ground state (16 atoms, 144 k-points, further k-points of its own for the field's response): 2.0 min on 16 vCPUs (AMD EPYC).", "pydefect, finite-size charge corrections, 14 runs: 2 to 3 s each on 4 vCPUs, summing to 33 s.", "Its runs, timed or not, include those on the perfect crystal, and the semilocal search for the defect's structures."]}}